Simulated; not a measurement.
{"formula": "Ba3(PO4)2", "space_group": "R-3m", "property": "point defect", "of": {"defect": "Eu on Ba's site", "site": ["Ba", "3a", 0, 0, 0]}, "method": {"name": "r²SCAN supercell at one k-point, searched from several starting structures in PBEsol, relaxed in VASP, given its energies by single points in our DFT code, corrected for its size, and set against HSE06's band edges", "program": "VASP 6.6.1 for the supercells' structures, with our DFT code for their energies, our DFT code for the band edges and the permittivity, and pydefect 0.10.1 for the correction", "known_error": "Levels of a 4f shell weren't checked against measurement, but in r²SCAN Eu's lay 1.1 and 2.9 eV nearer the valence band, in two crystals, than an empirical model of spectra puts them; formation energies were 0.5 eV off for Schottky and Frenkel pairs, nearly all in halides, and a like calculation of neutral oxygen vacancies was 0.8 eV off. All those tests but the oxygen vacancies' had VASP's energies for the supercells, and not our DFT code's. The cells weren't relaxed again in our DFT code, which would usually change the energies only slightly. A capture's relaxation and emission peak are more sensitive to that."}, "notes": ["Where Eu has a partly filled d or f shell, its levels are less sure, since r²SCAN misplaces such a shell. Spin–orbit coupling is left out, though it is strong in the f shell of Eu.", "Each charge's spin was set by Hund's rule. Only the nearest neighbours are listed, so longer bonds may be left out. HSE06 often makes so wide a gap too narrow, by a few tenths of an eV or, in the widest, by over 2 eV, so levels may lie further from one edge or both than is given, and one just inside the true gap may be missed. The edges' error also passes into the formation energies of charged states, and of those with a shallow or localised carrier.", "The remaining notes are on the crystal's structure and ground state.", "The gap in r²SCAN is typically 20 to 30% too narrow, by our tests."], "structure": {"cell": {"a": 5.613, "c": 21.063}, "sites": [["Ba", "3a", 0, 0, 0], ["Ba", "6c", 0, 0, 0.2088], ["P", "6c", 0, 0, 0.4075], ["O", "6c", 0, 0, 0.3345], ["O", "18h", 0.1501, 0.8499, 0.5674]], "relaxed_in": "r²SCAN", "starting_structure": "a measured one from the Crystallography Open Database"}, "values": {"host_band_gap_eV": 7.0, "stable_charges": [1, 0], "transition_levels": [{"charges": "+1/0", "above_valence_band_eV": 2.44, "below_conduction_band_eV": 4.56}], "formation_energy_with_fermi_level_at_valence_band_top_eV": {"+1": -2.12, "0": 0.32}, "formation_energy_with_fermi_level_in_mid_gap_eV": 0.32, "growth_for_these_energies": {"favours_the_defect": "most", "chemical_potentials_from_elements_at_0_K_eV": {"Eu": -4.01, "Ba": -4.2}, "in_equilibrium_with": ["elemental P", "solid Eu₅(PO₄)₄ (structure by analogy)", "solid Eu₅O(PO₄)₃ from the Materials Project"]}, "unpaired_electrons": {"+1": 6, "0": 7}, "capture_of_a_carrier": {"charge_before": 1, "captures": "electron", "zero_phonon_line_eV": 4.56, "relaxation_energy_eV": 1.04, "mean_phonon_energy_meV": 59, "huang_rhys_factor": 17.4, "classical_barrier_to_nonradiative_capture_eV": 3.0, "emission_peak_if_radiative_eV": 3.53, "emission_width_at_300_K_eV": 0.65}}, "ground_state": {"method": "r²SCAN", "program": "our DFT code", "energy_above_hull_meV_per_atom": 0, "magnetic_order": "none"}, "notes_on_the_results": {"notes": ["Charges from +3 to −1 were calculated, in a supercell of 52 atoms whose images lie 9.6 Å apart. There, at one mean-value k-point, away from Γ, VASP relaxed 21 defect structures with PBEsol, and then, with r²SCAN, the best at each charge that the defect held. A relaxation stops, often at its first step in the second functional, once it is predicted to gain under 4 meV more in the first or 8 meV in the second, and that gain is counted. One that runs out of steps may have up to 50 meV left. The size correction (after Kumagai and Oba) uses a static permittivity of 9.8 to 15.7 by axis. Of two sites it is on the one that is lowest at a charge of +1, by 0.13 eV in PBEsol. Its other charges were started only there, and on another site its levels may differ.", "Aligned by the mean electrostatic potential, HSE06's valence-band top lies 0.82 eV below r²SCAN's, and its conduction-band bottom 0.28 eV above r²SCAN's, whose gap is 5.90 eV with the supercell's settings. Unless it is said below, a deep level stays put while those edges move, so its depth changes by that edge's shift.", "The formation energies and levels are from single points in our DFT code with r²SCAN, at the same k-point, on the structures that VASP relaxed: the perfect cell's and the defect's at charges of +1 and 0. The elements' energies are our DFT code's too, as the chemical potentials are. The structures, the spins, the orbitals that decide which states count and the relaxation that follows a capture are VASP's. So are r²SCAN's own gap and band edges above, and the energy by which the perfect crystal traps a carrier, which therefore compares only roughly with the energies here. Any other structure's energy is VASP's, plus the two codes' difference at the nearest of those charges.", "At a charge of +1, with six unpaired electrons and 96% of the atoms' spin on one Eu, it has 9 O at 2.48 to 3.14 Å, where Ba had 12 O at 2.75 to 3.24 Å (of which 3 O are now 3.48 to 3.66 Å away), and lies 0.3 Å off the site. At a charge of 0, with seven unpaired electrons and 99% of the atoms' spin on one Eu, it has 12 O at 2.63 to 3.37 Å, where Ba had 12 O at 2.75 to 3.24 Å.", "At a charge of +1 the defect can capture an electron from the conduction-band bottom, which frees 4.56 eV. The atoms then move, by 4.5 amu^½ Å in mass-weighted distance, and give 1.04 eV to phonons, so the emission peaks at 3.53 eV. Of that relaxation, 0.53 eV is the correction for the cell's size, mostly for the ions' polarisation beyond it. The motion and its forces are only those within the cell. By the forces that set off that motion, the phonons' mean energy is 59 meV, and so the Huang–Rhys factor is 17. That makes the band 0.58 eV wide at half its height in the cold, and 0.65 eV at 300 K. The two states' parabolas cross 3.0 eV up, which is the classical barrier to capture without light. Any error in HSE06's gap passes into these energies. Stiff modes rule the phonons' mean energy, so the Huang–Rhys factor is a lower bound. This isn't the light of a transition within Eu's own d or f shells, which wasn't calculated. The electron is taken from its band's edge, though by this method it first traps itself in this crystal, by 0.43 eV, which would lower the zero-phonon line by as much. In our tests in GaN, this method's emission peaks were 0.15 to 0.9 eV too low.", "O₂ is taken as no richer than at 1000 K and 1 bar, and all else is at 0 K. With the Fermi level less than 2.12 eV above the valence-band top its energy is below zero, so it would form until it had pushed the Fermi level back."]}, "run_times": {"this_property": ["Our DFT code, r²SCAN single point, 4 runs: from 9 s (13 atoms, 4×4×4 k-mesh) to 80 s (52 atoms, 1 k-point, spin-polarised, charged cell) on 4 vCPUs, summing to 2.6 min.", "Our DFT code, HSE06 single point with band energies (13 atoms, 36 k-points, bands at 4 k-points): 43 s on 16 vCPUs (AMD EPYC).", "Our DFT code, r²SCAN single point with band energies (13 atoms, 108 k-points, bands at 4 k-points): 7 s on 4 vCPUs (AMD EPYC).", "Our DFT code, r²SCAN DFPT Γ-point phonons, permittivity and Born charges with their ground state (13 atoms, 4×4×4 k-mesh, further k-points of its own for the field's response): 19 s on 16 vCPUs (AMD EPYC).", "pydefect, finite-size charge corrections, 22 runs: 2 to 4 s each on 4 vCPUs (AMD EPYC), summing to 55 s.", "Its runs, timed or not, include those on the perfect crystal, and any on an element, but not those behind its hull of competing phases."]}}